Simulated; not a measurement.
{"formula": "Pb5Ge3O11", "space_group": "P-6", "property": "electric field gradients and quadrupole couplings", "method": {"name": "r²SCAN", "program": "dft", "known_error": "In our tests on 74 crystals, 83 quadrupole couplings of various elements lay typically 10% from the measured ones, and within 25% four times in five, though small ones can be far off."}, "notes": ["The gradients are for atoms at rest. Vzz is the tensor's principal value of largest size. A coupling is the size of eQVzz/h, for the isotope's tabulated quadrupole moment Q (Stone, IAEA, INDC(NDS)-0833, 2021). A site's number counts its element's sites in the structure's order.", "Spin–orbit coupling is left out, which can move the gradients at and beside Pb. In our tests it moved some heavy elements' by next to nothing, and Bi's in Bi₂Se₃ by over half.", "The remaining notes are on the crystal's structure and ground state.", "The gap in r²SCAN is typically 20 to 30% too narrow, by our tests.", "With spin–orbit coupling a gap in r²SCAN is usually too narrow, so it needn't be nearer the real one than the gap without."], "caution": "The crystal's structure or ground state is in some doubt; see the notes after the results.", "structure": {"cell": {"a": 10.246, "c": 10.697}, "sites": [["Pb", "1a", 0, 0, 0], ["Pb", "1c", "1/3", "2/3", 0], ["Pb", "2g", 0, 0, 0.3256], ["Pb", "2h", "1/3", "2/3", 0.3385], ["Pb", "3k", 0.4116, 0.0797, 0.5], ["Pb", "6l", 0.4049, 0.3332, 0.183], ["Ge", "3k", 0.0507, 0.724, 0.5], ["Ge", "6l", 0.0601, 0.3486, 0.1526], ["O", "3j", 0.0236, 0.4015, 0], ["O", "3k", 0.08, 0.2494, 0.5], ["O", "3k", 0.1482, 0.6237, 0.5], ["O", "6l", 0.1795, 0.0248, 0.1656], ["O", "6l", 0.1827, 0.7412, 0.1598], ["O", "6l", 0.3239, 0.2492, 0.3736], ["O", "6l", 0.4327, 0.0088, 0.2635]], "relaxed_in": "r²SCAN", "starting_structure": "a calculated one from the Materials Project"}, "values": {"sites": {"Pb1": {"Vzz_1e21_V_per_m2": -17.7, "asymmetry": 0.0}, "Pb2": {"Vzz_1e21_V_per_m2": -6.32, "asymmetry": 0.0}, "Pb3": {"Vzz_1e21_V_per_m2": -17.4, "asymmetry": 0.0}, "Pb4": {"Vzz_1e21_V_per_m2": -20.0, "asymmetry": 0.0}, "Pb5": {"Vzz_1e21_V_per_m2": -41.6, "asymmetry": 0.04}, "Pb6": {"Vzz_1e21_V_per_m2": -33.2, "asymmetry": 0.38}, "Ge1": {"Vzz_1e21_V_per_m2": 1.83, "asymmetry": 0.46, "isotope": "73Ge", "quadrupole_coupling_size_MHz": 8.65, "highest_NQR_line_MHz": 1.42}, "Ge2": {"Vzz_1e21_V_per_m2": 8.05, "asymmetry": 0.35, "isotope": "73Ge", "quadrupole_coupling_size_MHz": 38.1, "highest_NQR_line_MHz": 6.29}, "O1": {"Vzz_1e21_V_per_m2": 10.3, "asymmetry": 0.54, "Vzz_axis": "along c", "isotope": "17O", "quadrupole_coupling_size_MHz": 6.38, "highest_NQR_line_MHz": 1.82}, "O2": {"Vzz_1e21_V_per_m2": 9.06, "asymmetry": 0.42, "Vzz_axis": "at right angles to c (towards a neighbouring Ge)", "isotope": "17O", "quadrupole_coupling_size_MHz": 5.61, "highest_NQR_line_MHz": 1.63}, "O3": {"Vzz_1e21_V_per_m2": 7.89, "asymmetry": 0.08, "Vzz_axis": "at right angles to c (towards a neighbouring Ge)", "isotope": "17O", "quadrupole_coupling_size_MHz": 4.88, "highest_NQR_line_MHz": 1.46}, "O4": {"Vzz_1e21_V_per_m2": 8.82, "asymmetry": 0.27, "Vzz_axis": "towards a neighbouring Ge", "isotope": "17O", "quadrupole_coupling_size_MHz": 5.46, "highest_NQR_line_MHz": 1.61}, "O5": {"Vzz_1e21_V_per_m2": 7.47, "asymmetry": 0.7, "Vzz_axis": "at right angles to c (towards a neighbouring Ge)", "isotope": "17O", "quadrupole_coupling_size_MHz": 4.62, "highest_NQR_line_MHz": 1.29}, "O6": {"Vzz_1e21_V_per_m2": 7.9, "asymmetry": 0.56, "Vzz_axis": "towards a neighbouring Ge", "isotope": "17O", "quadrupole_coupling_size_MHz": 4.89, "highest_NQR_line_MHz": 1.39}, "O7": {"Vzz_1e21_V_per_m2": 8.37, "asymmetry": 0.62, "Vzz_axis": "towards a neighbouring Ge", "isotope": "17O", "quadrupole_coupling_size_MHz": 5.18, "highest_NQR_line_MHz": 1.46}}}, "ground_state": {"method": "r²SCAN", "program": "dft", "energy_above_hull_meV_per_atom": 1, "magnetic_order": "none"}, "notes_on_the_results": {"notes": ["By Löwdin's projections, O1's p orbital along the axis of Vzz holds 1.51 electrons, and the two across it 1.78 each on average; O2's p orbital along the axis of Vzz holds 1.52 electrons, and the two across it 1.77 each on average; O4's p orbital along the axis of Vzz holds 1.53 electrons, and the two across it 1.75 each on average. These counts move charge from anions to cations, so they compare only between sites with like neighbours, and to about 0.03 electron. In our tests such counts followed large changes of a gradient, but not always those of about 10%.", "We haven't compared a gradient at Pb1, Pb2, Pb3, Pb4, Pb5 and Pb6 with measurement, so the known error doesn't cover it.", "The remaining notes are on the crystal's structure and ground state.", "The ground state's band edges weren't searched for again with spin–orbit coupling, so its gap with that may be too wide."]}, "run_times": {"this_property": ["r²SCAN single point with electric field gradients (57 atoms, 4×4×4 k-mesh): 68 s on 16 vCPUs (Intel Xeon).", "r²SCAN single point (57 atoms, 4×4×4 k-mesh): 85 s on 16 vCPUs (Intel Xeon).", "Together these used 41 vCPU-minutes."]}}